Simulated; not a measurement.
{"formula": "Ca2Au2Ga", "space_group": "Immm", "property": "orbital make-up of the electronic states", "method": {"name": "r²SCAN, with Löwdin's projections of the states", "program": "our DFT code", "known_error": "In our tests on 61 crystals, our DFT code and VASP agreed within 0.05 eV on a centre and 1 point on a share nine times in ten, but another choice of orbitals often changes a share by 10 to 60% of itself, and typically moves a centre by 0.1 eV, or by 0.3 for an early metal's d and 0.7 for a metal's p."}, "notes": ["Our DFT code projects the states on free atoms' orbitals, made orthogonal by Löwdin's method, and our own script averages over energy, so counts and shares are approximate.", "A shell's centre is the mean energy of the middle 80% of its filled states, over all its element's atoms, and its marks are the means around their 10% and 90% points. Its count includes its share of the bonds, so a formally empty shell has one too.", "Energies are from the Fermi level, and states are counted down to −12 eV, or −17 for Ga 4s and Ga 4p. A shell may have gaps between its marks, so its centre is a mean and needn't be a level. Weight in a distant band can pull a mark far out, and the centre too.", "Densities of states are of both spins, and are converged to about 5%, except beside narrow peaks and in dips. Those at the Fermi level are averaged over about 0.1 eV, so beside a steep edge they take in its tail.", "The rest of the states lies in shells that aren't named, such as most elements' outer s, or in no orbital, as between the atoms. Most metals' empty p shells aren't projected on, so their neighbours' counts and shares take in part of that weight.", "The empty d shell of Ca is projected on for the shares, and not for the counts.", "The d shell of Ca is wide enough to take in part of the neighbours' states, so its weight at the Fermi level can be too high.", "These states are calculated without spin–orbit coupling, which would split Au 5d."], "structure": {"cell": {"a": 4.247, "b": 6.099, "c": 8.91}, "sites": [["Ca", "4i", 0, 0, 0.2991], ["Au", "4g", 0, 0.2671, 0], ["Ga", "2b", 0, 0.5, 0.5]], "relaxed_in": "r²SCAN", "starting_structure": "a calculated one from the Alexandria database"}, "values": {"filled_shells": {"Au 5d": {"electrons_per_atom": 9.7, "centre_eV": -4.97, "lower_mark_eV": -5.8, "upper_mark_eV": -4.0}, "Ga 4s": {"electrons_per_atom": 1.6, "centre_eV": -6.16, "lower_mark_eV": -8.3, "upper_mark_eV": -1.8}, "Ga 4p": {"electrons_per_atom": 3.1, "centre_eV": -2.34, "lower_mark_eV": -5.8, "upper_mark_eV": -0.2}}, "states_at_the_fermi_level_per_eV_per_atom": 0.46, "mean_states_per_eV_per_atom_in_ranges_from_the_fermi_level": {"−1.5 to 0 eV": 0.43, "−0.3 to 0 eV": 0.5, "0 to 0.3 eV": 0.39, "0 to 1.5 eV": 0.57}, "shares_at_the_fermi_level_percent": {"Ga 4p": 40, "Ca 3d": 30, "Au 5d": 8, "Ga 4s": 2, "the rest": 20}, "states_at_the_fermi_level_per_eV_per_atom_of_its_element": {"Ca 3d": 0.34, "Au 5d": 0.088, "Ga 4s": 0.041, "Ga 4p": 0.92}}, "ground_state": {"method": "r²SCAN", "program": "our DFT code", "energy_above_hull_meV_per_atom": 70, "magnetic_order": "none"}, "notes_on_the_results": {"notes": ["Within 1.5 eV of the Fermi level the density of states, per eV and atom and averaged over about 0.1 eV, is highest (0.77) at +1.10 eV. Within 1.5 eV of the Fermi level it is lowest (0.36) at +0.30 eV."]}, "run_times": {"this_property": ["Our DFT code, r²SCAN single point with density of states, 2 runs (5 atoms, 10×10×10 k-mesh, 19×19×19 k-mesh for the density of states): 43 to 82 s each on 16 vCPUs (Intel Xeon).", "Of these, the runs added for the analysis of the shells (methods run: r²SCAN) used 11 vCPU-minutes.", "Of these, the runs added for the analysis of the Fermi level (methods run: r²SCAN) used 22 vCPU-minutes.", "A calculation may also rest on runs that weren't added for it."]}}